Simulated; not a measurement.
{"formula": "CeZnSbN", "space_group": "P4/nmm", "property": "electric field gradients and quadrupole couplings", "method": {"name": "r²SCAN", "program": "dft", "known_error": "In our tests on 74 crystals, 83 quadrupole couplings of various elements lay typically 10% from the measured ones, and within 25% four times in five, though small ones can be far off."}, "notes": ["The gradients are for atoms at rest. Vzz is the tensor's principal value of largest size. A coupling is the size of eQVzz/h, for the isotope's tabulated quadrupole moment Q (Stone, IAEA, INDC(NDS)-0833, 2021).", "Spin–orbit coupling is left out, which can move the gradients at and beside Ce and Sb. In our tests it moved some heavy elements' by next to nothing, and Bi's in Bi₂Se₃ by over half.", "The remaining notes are on the crystal's structure and ground state.", "With spin–orbit coupling a gap in r²SCAN is usually too narrow, so it needn't be nearer the real one than the gap without."], "caution": "The crystal's structure or ground state is in some doubt; see the notes after the results.", "values": {"sites": {"Ce": {"Vzz_1e21_V_per_m2": null}, "Zn": {"Vzz_1e21_V_per_m2": -0.87, "asymmetry": 0.0, "isotope": "67Zn", "quadrupole_coupling_size_MHz": 2.57, "highest_NQR_line_MHz": 0.772}, "Sb": {"Vzz_1e21_V_per_m2": 4.02, "asymmetry": 0.0, "Vzz_axis": "along c", "isotope": "121Sb", "quadrupole_coupling_size_MHz": 52.7, "highest_NQR_line_MHz": 15.8}, "N": {"Vzz_1e21_V_per_m2": 0.63, "asymmetry": 0.0, "isotope": "14N", "quadrupole_coupling_size_MHz": 0.312, "highest_NQR_line_MHz": 0.234}}}, "structure": {"origin_choice": 2, "cell": {"a": 4.111, "c": 9.586}, "sites": [["Ce", "2c", 0.25, 0.25, 0.3901], ["Zn", "2a", 0.75, 0.25, 0], ["Sb", "2c", 0.25, 0.25, 0.8161], ["N", "2b", 0.75, 0.25, 0.5]], "relaxed_in": "r²SCAN", "starting_structure": "a calculated one, made by putting other elements into a structure from the Materials Project or the Crystallography Open Database and relaxing it with the learned potential PET-OMat"}, "ground_state": {"method": "r²SCAN", "program": "dft", "energy_above_hull_meV_per_atom": 0, "magnetic_order": "none"}, "notes_on_the_results": {"notes": ["In 10²¹ V/m², Vzz comes out as +16.7 (asymmetry 0.00) at Ce. That isn't given as a value, since the f shell may be partly filled, and this calculation can't be relied on for which of its orbitals are filled.", "By Löwdin's projections, Sb's p orbital along the axis of Vzz holds 1.39 electrons, and the two across it 1.42 each on average. These counts move charge from anions to cations, so they compare only between sites with like neighbours, and to about 0.03 electron. In our tests an imbalance of under 0.2 electron followed the gradient poorly.", "The remaining notes are on the crystal's structure and ground state.", "In r²SCAN, a gap as narrow as this crystal's is often half the real one, or less.", "Spin–orbit coupling takes the ground state's density of states at the Fermi level from 0.00 to 0.55 per eV per atom."]}, "run_times": {"this_property": ["r²SCAN single point with electric field gradients (8 atoms, 256 k-points): 41 s on 4 vCPUs (Intel Xeon).", "r²SCAN single point (8 atoms, 256 k-points): 26 s on 4 vCPUs (Intel Xeon).", "Together these used 4.5 vCPU-minutes."]}}